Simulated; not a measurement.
{"formula": "CoSbS3", "space_group": "Pnma", "property": "point defect", "of": {"defect": "Te on Sb's site"}, "method": {"name": "HSE06 supercell at one k-point, with the atoms held where r²SCAN left them after a search in PBEsol, and corrected for its size", "program": "VASP 6.6.1, with our DFT code for the band gap and the permittivities, and pydefect 0.10.1 for the correction"}, "notes": ["Charges from +1 to −1 were calculated, in a supercell of 80 atoms whose images lie 11.1 Å apart. There, at one mean-value k-point, away from Γ, VASP relaxed eleven defect structures with PBEsol, and then, with r²SCAN, the best at each charge that the defect held. A relaxation stops, often at its first step in the second functional, once it is predicted to gain under 4 meV more in the first or 8 meV in the second, and that gain is counted. One that runs out of steps may have up to 50 meV left. The size correction (after Kumagai and Oba) uses a static permittivity of 19 to 62 by axis.", "VASP then ran HSE06 on three of the defect's structures and on the perfect cell, with the atoms held. Those are the states that were stable in r²SCAN or might become so, and the hybrid hasn't tested any other charge. The valence-band top is the perfect cell's highest level, moved by r²SCAN's step from its k-point to the true top, and the gap of 1.1 eV is HSE06's by our DFT code. These values leave out spin–orbit coupling, which hardly changes the ground state's gap.", "Only the nearest neighbours are listed, so longer bonds may be left out.", "HSE06 may make the gap of a non-magnetic compound of Co far too wide, as it does pyrite's by over 1 eV, so levels may lie nearer one edge or both than is given."], "caution": "Some of these results are doubtful; see the notes after them.", "structure": {"cell": {"a": 8.502, "b": 3.537, "c": 12.551}, "sites": [["Co", "4c", 0.1565, 0.25, 0.0463], ["Sb", "4c", 0.0191, 0.25, 0.6653], ["S", "4c", 0.1831, 0.25, 0.4925], ["S", "4c", 0.2813, 0.25, 0.2067], ["S", "4c", 0.4991, 0.25, 0.5969]], "relaxed_in": "r²SCAN", "starting_structure": "a calculated one from the Alexandria database"}, "values": {"host_band_gap_eV": 1.05, "stable_charges": [1, -1], "further_charges_may_be_stable": true, "transition_levels": [{"charges": "+1/-1", "above_valence_band_eV": 0.68, "below_conduction_band_eV": 0.38}]}, "ground_state": {"method": "r²SCAN", "program": "our DFT code", "energy_above_hull_meV_per_atom": 36, "magnetic_order": "none"}, "notes_on_the_results": {"notes": ["As the Fermi level rises through the gap, the defect's charge goes from +1 to −1. (+1/−1) lies 0.68 eV above the valence-band top and 0.38 eV below the conduction-band bottom. It takes more than one electron at once, but there the charge 0 lies 0.09 eV higher, so near that a negative U isn't shown.", "Counting from the valence-band top, the study from r²SCAN's energies, in the same gap, has (+1/−1) at 0.71 eV.", "At a charge of +1, it has 4 S at 2.46 to 3.02 Å, where Sb had 4 S at 2.51 to 2.99 Å. At a charge of −1, it has 5 S at 2.56 to 3.03 Å, where Sb had 5 S at 2.51 to 3.16 Å.", "Not every starting structure settled in the search for a distortion that traps an electron at a charge of +1, so a lower state at a charge of 0 may have been missed.", "The remaining notes are on the crystal's structure and ground state.", "In r²SCAN, a gap as narrow as this crystal's is often half the real one, or less."], "on_the_method": {"known_error": "Twenty donors' levels were 0.13 eV from measured ones on average, but the eight deeper than 0.1 eV were 0.3 off and the worst 1.2."}}, "run_times": {"this_property": ["Our DFT code, r²SCAN single point (20 atoms, 32 k-points): 16 s on 4 vCPUs (Intel Xeon).", "Our DFT code, r²SCAN single point (20 atoms, 165 k-points): 17 s on 16 vCPUs (Intel Xeon).", "Our DFT code, HSE06 single point with band energies (20 atoms, 48 k-points, bands at 5 k-points): 94 s on 32 vCPUs (AMD EPYC).", "Our DFT code, r²SCAN single point with band energies (20 atoms, 64 k-points, bands at 4 k-points): 33 s on 4 vCPUs (Intel Xeon).", "Our DFT code, r²SCAN DFPT Γ-point phonons, permittivity and Born charges with their ground state (20 atoms, 60 k-points, further k-points of its own for the field's response): 5.7 min on 16 vCPUs (Intel Xeon).", "Our DFT code, r²SCAN DFPT Γ-point phonons with their ground state (20 atoms, 240 k-points): 4.7 min on 16 vCPUs (Intel Xeon).", "pydefect, finite-size charge corrections, 12 runs: 2 to 4 s each on 4 vCPUs, summing to 27 s.", "Its runs, timed or not, include those on the perfect crystal, and the semilocal search for the defect's structures."]}}